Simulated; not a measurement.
{"formula": "Ta3NbZn8", "space_group": "P3m1", "property": "optical response and colour of a metal", "method": {"name": "r²SCAN", "program": "dft", "known_error": "In our tests on 21 metals, its reflectance near 633 nm missed the measured one by 4 percentage points in the median, but by 19 to 28 in copper, TiN and AuAl₂, and in an earlier test by 38 in VN."}, "notes": ["The spectrum is that of independent particles, without local fields or spin–orbit coupling. The free electrons' damping isn't calculated, but taken as 0.1 eV. The transitions between bands are smeared by 0.1 eV, and their lifetimes, which would smooth peaks and dips, are left out.", "A reflectance is a flat surface's at normal incidence, and the colour is that of its mirror reflection in daylight. They and ε are means over polarisations. The film is free-standing and has that mean ε, and the sunlight is AM1.5G. The sphere is far smaller than the wavelength, and a value for a range is a mean over photon energy.", "The lowest plasmon is taken as the first energy at which ε₁ rises through zero with an ε₂ under 2, or under 5 if that zero is sharp. The strongest peak of energy loss can lie far higher. Over 8 eV ε₁ often grazes zero, so the plasmon can be many eV wide, and another zero could have counted. Its energy hasn't been tested against measurement."], "structure": {"cell": {"a": 5.014, "c": 8.043}, "sites": [["Ta", "1a", 0, 0, 0], ["Ta", "1a", 0, 0, 0.3634], ["Ta", "1b", "1/3", "2/3", 0.4999], ["Nb", "1b", "1/3", "2/3", 0.8638], ["Zn", "1c", "2/3", "1/3", 0.4315], ["Zn", "1c", "2/3", "1/3", 0.9317], ["Zn", "3d", 0.4943, 0.5057, 0.1818], ["Zn", "3d", 0.8391, 0.1609, 0.6813]], "relaxed_in": "r²SCAN", "starting_structure": "a guess, made by putting other elements into another crystal's structure, and relaxing or resizing it with learned potentials"}, "values": {"unscreened_plasma_energy_of_free_electrons_eV": 2.58, "least_unscreened_plasma_energy_over_polarisations_eV": 2.39, "polarisation_of_plasmon_and_onset": "along c", "lowest_plasmon_eV": 17.16, "interband_onset_eV": null, "reflectance_percent": {"450 nm": 48, "550 nm": 50, "633 nm": 59, "650 nm": 60}, "permittivity_at_633_nm": {"ε1": -4.5, "ε2": 20}, "interband_ε2": {"0.5 eV": 79, "0.75 eV": 44, "1 eV": 40, "1.25 eV": 40, "1.5 eV": 34, "2 eV": 19, "3 eV": 12, "5 eV": 8.4}, "plasmonic_quality_−ε1/ε2_at_633_nm": 0.22, "colour_CIELAB": {"L*": 77, "a*": 4, "b*": 4, "C*": 6}, "sunlight_absorbed_by_an_opaque_piece_percent": 42, "daylight_through_a_10_nm_film_percent": 26, "width_of_hyperbolic_range_eV": 0.0, "absorption_of_a_small_sphere_in_water_um2_per_um3": {"400 to 700 nm": 16, "700 to 1350 nm": 3.7}, "mean_interband_ε2_from_800_to_2500_nm": 45}, "ground_state": {"method": "r²SCAN", "program": "dft", "energy_above_hull_meV_per_atom": 1, "magnetic_order": "none"}, "notes_on_the_results": {"notes": ["The free electrons' plasma energy is 2.58 eV (2.4 across c and 2.9 along c). The plasmon is given for light polarised along c, where the crystal conducts best. That polarisation's ε₁ first rises through zero at 0.22 eV, but with an ε₂ of 127 that is too damped to count as a plasmon. The lowest zero that is sharp, or has little loss, is the plasmon at 17.16 eV.", "Up to 8 eV, the mean ε₂ of the transitions between bands has local peaks of 79 at 0.5 eV and 12 at 6.0 eV. For light polarised along c, the ε₂ of the transitions between bands is already over 1 at 0.3 eV, the lowest energy that is looked at, so no onset is given. A clear window, in which it stays under 1 just above the plasmon, is looked for only where the plasmon lies under 5 eV.", "At 633 nm, depending on the polarisation, it reflects 58% across c and 62% along c, a contrast of 4 points.", "Between 0.5 and 5 eV, a small sphere of it in water absorbs with its most prominent peak at 4.94 eV, where its cross-section for each volume is 48 μm² per μm³ and ε is 1.0 + 8.6i. The sphere's plasmon needs ε₁ near −3.5 and a small ε₂.", "From 0.55 eV to 1.69 eV, ε₁ is negative for one polarisation and positive for another, and that is the widest of several such stretches. But to count as hyperbolic it has to be larger in size than ε₂ in both, and no such range is 0.05 eV wide. Within that stretch it comes nearest at 0.72 eV, where ε is 24 + 32i across c and −41 + 81i along c."]}, "run_times": {"this_property": ["r²SCAN single point with independent-particle optics (12 atoms, 450 k-points, 150 bands, k·p interpolation between the k-points): 2.3 min on 4 vCPUs (AMD EPYC)."]}}